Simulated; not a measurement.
{"formula": "BiScS2", "space_group": "P1", "property": "spontaneous polarisation and its reversal", "method": {"name": "r²SCAN+rVV10, with a search for a non-polar structure from which the Berry phase could be followed, at 0 K", "program": "The DFT code, with our own scripts for that search", "known_error": "In our tests on eight crystals a second program repeated the reference's energy within about 4 meV per atom, but those references all had sound paths to their crystals, and lay less than 200 meV per atom above them."}, "notes": ["The reference was relaxed with its symmetry held, and is given with its own axes, origin and order of sites.", "References were sought only in the crystal's primitive cell. An antipolar order that needs a larger cell wasn't tried, and could lie far lower, even below the crystal.", "The values leave out spin–orbit coupling.", "The remaining notes are on the crystal's structure and ground state.", "Without spin–orbit coupling, the gap in r²SCAN+rVV10 of a compound of Pb, Bi or Po can be far wider than the real one, as it is in PbTe and Bi₂Te₃.", "With spin–orbit coupling a gap in r²SCAN+rVV10 is usually too narrow, so it needn't be nearer the real one than the gap without."], "caution": "Some of these results are doubtful; see the notes after them.", "structure": {"cell": {"a": 3.888, "b": 6.368, "c": 8.165, "alpha": 93.1, "beta": 96.23, "gamma": 90.58}, "sites": [["Bi", "1a", 0, 0, 0], ["Bi", "1a", 0.4846, 0.6393, 0.0018], ["Sc", "1a", 0.1082, 0.4348, 0.4988], ["Sc", "1a", 0.6086, 0.9429, 0.505], ["S", "1a", 0.0673, 0.082, 0.3263], ["S", "1a", 0.1505, 0.7876, 0.6719], ["S", "1a", 0.5751, 0.594, 0.3259], ["S", "1a", 0.6464, 0.2917, 0.6642]], "relaxed_in": "r²SCAN+rVV10", "starting_structure": "a calculated one from the Alexandria database"}, "values": {"spontaneous_polarisation_μC_per_cm2": null, "switching_barrier_upper_bound_meV_per_atom": null, "polar_well_depth_upper_bound_meV_per_atom": -12.9, "ideal_switching_field_upper_bound_MV_per_cm": null, "reference_energy_above_the_crystal_meV_per_atom": -12.9, "reference_structure": {"space_group": "P2/c", "cell": {"a": 8.655, "b": 3.657, "c": 6.367, "beta": 104.25}, "sites": [["Bi", "2e", 0, 0.1797, 0.25], ["Sc", "2f", 0.5, 0.7474, 0.25], ["S", "4g", 0.3295, 0.2452, 0.3602]]}}, "ground_state": {"method": "r²SCAN+rVV10", "program": "dft", "energy_above_hull_meV_per_atom": 54, "magnetic_order": "none"}, "notes_on_the_results": {"notes": ["No polarisation or barrier is given. The reference is a non-polar structure halfway to the reversed crystal, but it has no gap, or one under 0.15 eV, in r²SCAN+rVV10 (whose gaps are usually too narrow). Each atom is taken straight to a nearby place of its kind in the reversed copy, so routes on which a group turns far, and most on which layers slide, aren't tried.", "Another reference, in space group C2/c, lies 11.7 meV per atom below the crystal, so the crystal is at best metastable. It gives no polarisation, since it has no gap, or one under 0.15 eV, in r²SCAN+rVV10 (whose gaps are usually too narrow).", "Another reference, in space group R-3m, lies 6.7 meV per atom below the crystal, so the crystal is at best metastable. It gives no polarisation, since it has no gap, or one under 0.15 eV, in r²SCAN+rVV10 (whose gaps are usually too narrow).", "The reference lies below the crystal, so the crystal is at best metastable."]}, "run_times": {"this_property": ["r²SCAN+rVV10 relaxation, 9 runs (8 atoms): from 12 s (96 k-points, 8 steps) to 42 s (480 k-points, 7 steps) on 16 vCPUs (AMD EPYC), summing to 3.6 min."]}}